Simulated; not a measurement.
{"formula": "VMoB2", "space_group": "Pmc2_1", "property": "relaxed structure and formation energy", "method": {"name": "r²SCAN", "program": "dft", "known_error": "On alloys and other crystals with few anions or none in our tests, it missed measured formation enthalpies by 0.05 eV per atom and volumes by 1.5% on average. Its competing phases and elements may have used any of our builds. Put on one zero, their energies agreed within 0.13 meV per atom in nine of ten, but about one magnetic run in fifty ended in another state."}, "notes": ["A learned potential took the relaxation's first steps, and DFT finished it. No distortion of lower symmetry was looked for, except any that an order of spins or orbitals brings, so the crystal may be unstable against one.", "The hull is built from a list of measured and predicted phases of these elements, in the same method. Most of those were relaxed by a learned potential and then loosely by DFT, which in a few left the potential's cell as it was.", "In our tests the cohesive energies of 22 transition metals missed by 0.4 eV per atom on average, and a compound carries its elements' errors in proportion.", "The states at the Fermi level are averaged over about 0.1 eV.", "A label such as B1 counts that element's sites, in the structure's order.", "The formation energy is relative to bcc V, bcc Mo and α-rhombohedral B."], "structure": {"cell": {"a": 3.035, "b": 4.417, "c": 5.774}, "sites": [["V", "2a", 0, 0.1289, 0], ["Mo", "2b", 0.5, 0.3693, 0.3492], ["B", "2a", 0, 0.3441, 0.6438], ["B", "2b", 0.5, 0.1354, 0.7119]], "relaxed_in": "r²SCAN", "before_relaxation": {"source": "a calculated one from the Alexandria database", "space_group": "Pmc2_1", "cell": {"a": 3.042, "b": 4.442, "c": 5.811}, "sites": [["V", "2a", 0, 0.1289, 0], ["Mo", "2b", 0.5, 0.3688, 0.3497], ["B", "2a", 0, 0.343, 0.6445], ["B", "2b", 0.5, 0.1358, 0.7116]]}}, "values": {"formation_energy_eV_per_atom": -0.72, "energy_above_hull_meV_per_atom": 17, "cohesive_energy_eV_per_atom": 6.39, "band_gap_eV": 0.0, "states_at_fermi_level_per_eV_per_atom": 0.48, "unenhanced_sommerfeld_coefficient_mJ_per_K2_per_mol_of_atoms": 1.13, "density_g_per_cm3": 7.23, "volume_Å3_per_atom": 9.67, "magnetic_order": "none", "dimensions_of_bonding": 3, "is_polar": true, "nearest_neighbours_Å": {"B–B": 1.82, "V–B": 2.25, "Mo–B": 2.28}, "neighbours": {"V": "7 B (3 at 2.25, 3 at 2.27 and 1 at 2.47 Å), 6 Mo (2 at 2.74, 2 at 2.81 and 2 at 2.82 Å) and 4 V (2 at 3.04 and 2 at 3.10 Å)", "Mo": "7 B at 2.28 to 2.37 Å, 6 V (2 at 2.74, 2 at 2.81 and 2 at 2.82 Å) and 4 Mo (2 at 3.04 and 2 at 3.11 Å)", "B1": "2 B at 1.82 Å (113° apart), 3 V (1 at 2.25, 1 at 2.27 and 1 at 2.47 Å) and 4 Mo (2 at 2.28 and 2 at 2.30 Å)", "B2": "2 B at 1.82 Å (113° apart), 4 V (2 at 2.25 and 2 at 2.27 Å) and 3 Mo (2 at 2.33 and 1 at 2.37 Å)"}, "lowest_mixture_of_other_formulas": [{"formula": "V3MoB4", "space_group": "Pmm2", "share_of_atoms": 0.667, "formation_energy_eV_per_atom": -0.828, "structure_is_by_analogy": true}, {"formula": "MoB", "space_group": "I4_1/amd", "share_of_atoms": 0.333, "formation_energy_eV_per_atom": -0.525, "structure_is_from": "the Materials Project"}], "energy_above_that_mixture_meV_per_atom": 7}, "notes_on_the_results": {"notes": ["The crystal lies 17 meV per atom above another structure of this formula, one built by analogy with a form of TaMoB₂, in space group Amm2. That structure has a formation energy of −0.737 eV per atom and 9.7 Å³ per atom, and is listed with 4 atoms in its primitive cell. On its own mesh of k-points, that structure's gap is zero in r²SCAN.", "No lower state came from starting with parallel or opposed spins."]}, "run_times": {"relaxation_and_ground_state": ["The learned potential PET-OMat, first guess at the structure, which DFT may not use (8 atoms): 9 s on 4 vCPUs (AMD EPYC).", "r²SCAN single point, 10 runs: from 8 s (8 atoms, 420 k-points, light settings) to 20 s (16 atoms, 192 k-points, spin-polarised, light settings) on 4 vCPUs (AMD EPYC), summing to 2.2 min.", "r²SCAN single point, 2 runs (16 atoms, 210 k-points, spin-polarised, light settings): 11 s each on 16 vCPUs (AMD EPYC).", "r²SCAN relaxation (8 atoms, 500 k-points, 6 steps): 7 s on 16 vCPUs (AMD EPYC).", "r²SCAN single point with band energies (8 atoms, 540 k-points, bands at 462 k-points): 8 s on 16 vCPUs (AMD EPYC).", "Together these used 19 vCPU-minutes."]}}